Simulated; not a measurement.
{"formula": "Bi2MgRuO6", "space_group": "P2_1/c", "property": "band gap", "method": {"name": "HSE06, without phonons or spin–orbit coupling", "program": "dft", "known_error": "In our one test on a magnet of a 4d or 5d metal HSE06's gap was about 2 eV wider than the measured one, and in 44 magnetic insulators of 3d metals it missed by 0.7 eV on average."}, "notes": ["Whether the gap is direct is judged in the zone of the magnetic cell, which is twice as large as the crystal's primitive cell and folds its bands.", "Spin–orbit coupling, which is left out, may change this gap.", "The remaining notes are on the crystal's structure and ground state.", "The magnetic orders were compared without spin–orbit coupling, which is strong on Ru, and can change which is lowest.", "r²SCAN can choose the wrong magnetic order, or give one to a crystal that really has none."], "caution": "The crystal's structure or ground state is in some doubt; see the notes after the results.", "structure": {"cell": {"a": 5.468, "b": 5.739, "c": 9.504, "beta": 123.51}, "sites": [["Bi", "4e", 0.2276, 0.0661, 0.7281], ["Mg", "2a", 0, 0, 0], ["Ru", "2d", 0.5, 0, 0.5], ["O", "4e", 0.1582, 0.0337, 0.2541], ["O", "4e", 0.1995, 0.6807, 0.0216], ["O", "4e", 0.3568, 0.223, 0.0517]], "relaxed_in": "r²SCAN", "starting_structure": "a calculated one from the Alexandria database"}, "values": {"band_gap_eV": 2.12, "gap_type": "indirect", "least_direct_gap_eV": 2.2, "band_gap_with_spin_orbit_eV": null}, "ground_state": {"method": "r²SCAN", "program": "dft", "energy_above_hull_meV_per_atom": 24, "band_gap_eV": 0.83, "band_gap_with_spin_orbit_eV": 0.81, "magnetic_order": "antiferromagnetic"}, "notes_on_the_results": {"notes": ["HSE06 with spin–orbit coupling isn't set up here for magnets. The change that the coupling makes in r²SCAN would leave a gap of 2.10 eV, but what it does to this partly filled shell there needn't hold in HSE06.", "The remaining notes are on the crystal's structure and ground state.", "One compound that might be among its lowest competing phases, Bi₁₅Ru₁₆O₅₅ (from the Materials Project, space group Cm, with 172 atoms in its primitive cell), went uncalculated, so the energy above the hull may be too low.", "The ground state's band edges weren't searched for again with spin–orbit coupling, so its gap with that may be too wide."]}, "run_times": {"this_property": ["HSE06 single point with band energies (40 atoms, 18 k-points, bands at 8 k-points, spin-polarised): 1.7 min on 32 vCPUs (AMD EPYC)."]}}